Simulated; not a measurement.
{"formula": "La2AuSe", "space_group": "Cmcm", "property": "optical response and colour of a metal", "method": {"name": "r²SCAN+rVV10", "program": "dft", "known_error": "In our tests on 21 metals, its reflectance near 633 nm missed the measured one by 4 percentage points in the median, but by 19 to 28 in copper, TiN and AuAl₂, and in an earlier test by 38 in VN."}, "notes": ["The spectrum is that of independent particles, without local fields or spin–orbit coupling. The free electrons' damping isn't calculated, but taken as 0.1 eV. The transitions between bands are smeared by 0.1 eV, and their lifetimes, which would smooth peaks and dips, are left out.", "A reflectance is a flat surface's at normal incidence, and the colour is that of its mirror reflection in daylight. They and ε are means over polarisations. The film is free-standing and has that mean ε, and the sunlight is AM1.5G. The sphere is far smaller than the wavelength, and a value for a range is a mean over photon energy.", "r²SCAN+rVV10 puts the filled d bands of Au too high, so any transitions from them begin too low, in a true metal by some tenths of an eV. r²SCAN+rVV10 misplaces the f levels of La, so the transitions from or to them are unreliable.", "The lowest plasmon is taken as the first energy at which ε₁ rises through zero with an ε₂ under 2, or under 5 if that zero is sharp. The strongest peak of energy loss can lie far higher. Over 8 eV ε₁ often grazes zero, so the plasmon can be many eV wide, and another zero could have counted. Its energy hasn't been tested against measurement."], "structure": {"cell": {"a": 4.112, "b": 24.3, "c": 4.486}, "sites": [["La", "4c", 0, 0.0659, 0.25], ["La", "4c", 0, 0.3146, 0.25], ["Au", "4c", 0, 0.456, 0.25], ["Se", "4c", 0, 0.1902, 0.25]], "relaxed_in": "r²SCAN+rVV10", "starting_structure": "a calculated one from the Alexandria database"}, "values": {"unscreened_plasma_energy_of_free_electrons_eV": 3.2, "least_unscreened_plasma_energy_over_polarisations_eV": 1.43, "polarisation_of_plasmon_and_onset": "along c", "lowest_plasmon_eV": 12.01, "interband_onset_eV": null, "reflectance_percent": {"450 nm": 26, "550 nm": 39, "633 nm": 51, "650 nm": 55}, "permittivity_at_633_nm": {"ε1": -3.4, "ε2": 6.1}, "interband_ε2": {"0.5 eV": 46, "0.75 eV": 39, "1 eV": 25, "1.25 eV": 17, "1.5 eV": 15, "2 eV": 5.8, "3 eV": 4.3, "5 eV": 7.8}, "plasmonic_quality_−ε1/ε2_at_633_nm": 0.56, "colour_CIELAB": {"L*": 69, "a*": 5, "b*": 18, "C*": 19}, "sunlight_absorbed_by_an_opaque_piece_percent": 47, "daylight_through_a_10_nm_film_percent": 57, "width_of_hyperbolic_range_eV": 0.0, "absorption_of_a_small_sphere_in_water_um2_per_um3": {"400 to 700 nm": 32, "700 to 1350 nm": 7.6}, "mean_interband_ε2_from_800_to_2500_nm": 27}, "ground_state": {"method": "r²SCAN+rVV10", "program": "dft", "energy_above_hull_meV_per_atom": 39, "magnetic_order": "none"}, "notes_on_the_results": {"notes": ["The free electrons' plasma energy is 3.20 eV (3.6 along a, 1.4 along b and 3.9 along c). The plasmon is given for light polarised along c, where the crystal conducts best. That polarisation's ε₁ first rises through zero at 2.59 eV, but with an ε₂ of 4.0 that is too damped to count as a plasmon. With such a loss a zero counts only if its width is under a fifth of its energy, and this one's width is 1.52 eV. The lowest zero that is sharp, or has little loss, is the plasmon at 12.01 eV.", "Up to 8 eV, the mean ε₂ of the transitions between bands has a local peak of 8.2 at 5.3 eV. For light polarised along c, the ε₂ of the transitions between bands is already over 1 at 0.3 eV, the lowest energy that is looked at, so no onset is given. A clear window, in which it stays under 1 just above the plasmon, is looked for only where the plasmon lies under 5 eV.", "At 633 nm, by axis, ε is −5.1 + 5.2i along a, −0.96 + 7.4i along b and −4.1 + 5.7i along c. Depending on the polarisation, it reflects 60% along a, 40% along b and 54% along c, a contrast of 19 points by the unrounded values.", "Between 0.5 and 5 eV, a small sphere of it in water absorbs with its most prominent peak at 2.27 eV, where its cross-section for each volume is 38 μm² per μm³ and ε is −2.2 + 4.7i for the polarisation that absorbs most. The sphere's plasmon needs ε₁ near −3.5 and a small ε₂.", "From 0.3 eV, the lowest energy that is looked at, to 1.44 eV, ε₁ is negative for one polarisation and positive for another, and that is the widest of several such stretches. But to count as hyperbolic it has to be larger in size than ε₂ in both, and no such range is 0.05 eV wide. Within that stretch it comes nearest at 0.30 eV, where ε is −124 + 202i along a, 25 + 58i along b and −147 + 190i along c."]}, "run_times": {"this_property": ["r²SCAN+rVV10 single point with independent-particle optics (8 atoms, 384 k-points, 192-point k-mesh for the optics, 169 bands, k·p interpolation between the k-points): 2.5 min on 4 vCPUs (AMD EPYC)."]}}